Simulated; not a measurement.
{"formula": "Sc8GeTe4Se3", "space_group": "R-3m", "property": "Bader charges", "method": {"name": "r²SCAN, with Bader's analysis of the density", "program": "our DFT code", "known_error": "In our tests on over 100 crystals, our DFT code's and VASP's mean charges of an element differed by 0.01 e in the median, and by about 0.3 e at most, in perchlorates, where our DFT code's match a calculation with all the electrons."}, "notes": ["A Bader charge is not an oxidation state: in a salt it's usually smaller, and in an alloy it also counts how the atoms share the space.", "Our own script averages the atoms' charges, and gives any maximum of the density on a bond between two like atoms of a non-metal or metalloid to those atoms.", "Electrons between the atoms, as in an electride, count as an atom's unless the density has a maximum there.", "The values leave out spin–orbit coupling."], "values": {"mean_charges_e": {"Sc": 1.56, "Ge": -2.13, "Te": -1.36, "Se": -1.63}, "mean_basin_volumes_Å3": {"Sc": 12.1, "Ge": 31.6, "Te": 37.2, "Se": 30.2}}, "structure": {"cell": {"a": 7.986, "c": 19.947}, "sites": [["Sc", "6c", 0, 0, 0.2618], ["Sc", "18h", 0.1624, 0.8376, 0.0715], ["Ge", "3a", 0, 0, 0], ["Te", "3b", 0, 0, 0.5], ["Te", "9d", 0.5, 0, 0.5], ["Se", "9e", 0.5, 0, 0]], "relaxed_in": "r²SCAN", "starting_structure": "a calculated one from the Alexandria database"}, "ground_state": {"method": "r²SCAN", "program": "our DFT code", "energy_above_hull_meV_per_atom": 26, "magnetic_order": "none"}, "run_times": {"this_property": ["Our DFT code, r²SCAN single point with Bader charges (16 atoms, 700 k-points): 28 s on 16 vCPUs (AMD EPYC)."]}}